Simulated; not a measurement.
{"formula": "Y6Mg5Ge", "space_group": "Cmmm", "property": "optical response and colour of a metal", "method": {"name": "r²SCAN", "program": "dft", "known_error": "In our tests on 21 metals, its reflectance near 633 nm missed the measured one by 4 percentage points in the median, but by 19 to 28 in copper, TiN and AuAl₂, and in an earlier test by 38 in VN."}, "notes": ["The spectrum is that of independent particles, without local fields or spin–orbit coupling. The free electrons' damping isn't calculated, but taken as 0.1 eV. The transitions between bands are smeared by 0.1 eV, and their lifetimes, which would smooth peaks and dips, are left out.", "A reflectance is a flat surface's at normal incidence, and the colour is that of its mirror reflection in daylight. They and ε are means over polarisations. The film is free-standing and has that mean ε, and the sunlight is AM1.5G. The sphere is far smaller than the wavelength, and a value for a range is a mean over photon energy.", "The lowest plasmon is taken as the first energy at which ε₁ rises through zero with an ε₂ under 2, or under 5 if that zero is sharp. The strongest peak of energy loss can lie far higher. Over 8 eV ε₁ often grazes zero, so the plasmon can be many eV wide, and another zero could have counted. Its energy hasn't been tested against measurement."], "values": {"unscreened_plasma_energy_of_free_electrons_eV": 2.43, "least_unscreened_plasma_energy_over_polarisations_eV": 2.16, "polarisation_of_plasmon_and_onset": "along a", "lowest_plasmon_eV": 12.0, "interband_onset_eV": null, "reflectance_percent": {"450 nm": 54, "550 nm": 52, "633 nm": 56, "650 nm": 57}, "permittivity_at_633_nm": {"ε1": -3.4, "ε2": 18}, "interband_ε2": {"0.5 eV": 39, "0.75 eV": 24, "1 eV": 25, "1.25 eV": 25, "1.5 eV": 25, "2 eV": 17, "3 eV": 11, "5 eV": 5.8}, "plasmonic_quality_−ε1/ε2_at_633_nm": 0.19, "colour_CIELAB": {"L*": 78, "a*": 3, "b*": -1, "C*": 3}, "sunlight_absorbed_by_an_opaque_piece_percent": 44, "daylight_through_a_10_nm_film_percent": 27, "width_of_hyperbolic_range_eV": 0.0, "absorption_of_a_small_sphere_in_water_um2_per_um3": {"400 to 700 nm": 18, "700 to 1350 nm": 5.3}, "mean_interband_ε2_from_800_to_2500_nm": 26}, "structure": {"cell": {"a": 5.319, "b": 16.011, "c": 7.445}, "sites": [["Y", "4k", 0, 0, 0.2628], ["Y", "8n", 0, 0.341, 0.2569], ["Mg", "2b", 0.5, 0, 0], ["Mg", "4i", 0, 0.169, 0], ["Mg", "4j", 0, 0.1771, 0.5], ["Ge", "2c", 0.5, 0, 0.5]], "relaxed_in": "r²SCAN", "starting_structure": "a guess, made by putting other elements into a known structure and scaling its cell"}, "ground_state": {"method": "r²SCAN", "program": "dft", "energy_above_hull_meV_per_atom": 61, "magnetic_order": "none"}, "notes_on_the_results": {"notes": ["The free electrons' plasma energy is 2.43 eV (2.8 along a, 2.2 along b and 2.3 along c). The plasmon is given for light polarised along a, where the crystal conducts best. That polarisation's ε₁ first rises through zero at 0.78 eV, but with an ε₂ of 25 that is too damped to count as a plasmon. The lowest zero that is sharp, or has little loss, is the plasmon at 12.00 eV.", "Up to 8 eV, the mean ε₂ of the transitions between bands has a local peak of 5.8 at 5.0 eV. For light polarised along a, the ε₂ of the transitions between bands is already over 1 at 0.3 eV, the lowest energy that is looked at, so no onset is given. A clear window, in which it stays under 1 just above the plasmon, is looked for only where the plasmon lies under 5 eV.", "At 633 nm, depending on the polarisation, it reflects 54% along a, 57% along b and 56% along c, a contrast of 3 points.", "Between 0.5 and 5 eV, a small sphere of it in water absorbs with its most prominent peak at 4.16 eV, where its cross-section for each volume is 91 μm² per μm³ and ε is −2.5 + 3.6i for the polarisation that absorbs most. The sphere's plasmon needs ε₁ near −3.5 and a small ε₂.", "From 1.37 eV to 1.75 eV, ε₁ is negative for one polarisation and positive for another. But to count as hyperbolic it has to be larger in size than ε₂ in both, and no such range is 0.05 eV wide. Within that stretch it comes nearest at 1.64 eV, where ε is −2.4 + 23i along a, 1.6 + 26i along b and 2.7 + 26i along c."]}, "run_times": {"this_property": ["r²SCAN single point with independent-particle optics (12 atoms, 192 k-points, 96-point k-mesh for the optics, 184 bands, k·p interpolation between the k-points): 1.8 min on 4 vCPUs (Intel Xeon)."]}}